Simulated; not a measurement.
{"formula": "FeIn2PuO8", "space_group": "Cmmm", "property": "refractive index and optical absorption", "method": {"name": "r²SCAN+U by independent particles, moved to HSE06's gap, without excitons, local fields, phonons or spin–orbit coupling", "program": "dft", "known_error": "We have no test on magnets, and in our tests on 54 other crystals with direct gaps over 1.2 eV, it missed the refractive index measured below the gap by 3% on average."}, "notes": ["In a magnet one shift for all transitions is crude, and those within an ion's own shell, which colour many such crystals, are missing. With Pu, spin–orbit coupling could lower the edge by anything from almost nothing to about 1.2 eV, and no value from this spectrum is corrected for that. If p, d or f levels of Pu form a band edge, spin–orbit coupling mixes them, which can brighten a weak or forbidden transition, though not one that parity forbids, and can shrink the spread between polarisations. r²SCAN+U misplaces the f levels of Pu, so the transitions from or to them are unreliable.", "Spin–orbit coupling, which is left out, splits a partly filled f shell, and may change the gap and this spectrum markedly.", "The onsets share the error of HSE06's gap. We have no test on such magnets, and in our tests on four magnetic dioxides of actinides HSE06 missed the measured gap by 0.3 eV on average.", "The remaining notes are on the crystal's structure and ground state.", "A partly filled 5f shell has several states in r²SCAN, and a calculation can end in one that is up to 0.1 eV per atom above the lowest, with another gap and another ranking of the magnetic orders.", "r²SCAN puts the filled 5f levels of plutonium too high and the empty ones too low, so the real gap may be much wider than r²SCAN's, as it was by 1.5 to 2 eV in our tests of three dioxides.", "r²SCAN+U can choose the wrong magnetic order, or give one to a crystal that really has none."], "caution": "Some of these results are doubtful; see the notes after them.", "values": {"refractive_index_at_long_wavelengths": 2.44, "electronic_permittivity": 6.0, "refractive_index_at_589_nm": 2.96, "refractive_index_at_589_nm_by_polarisation": {"along a": 2.79, "along b": 2.45, "along c": 3.64}, "birefringence_at_long_wavelengths": 0.42, "birefringence_at_589_nm": 1.19, "abbe_number": null, "onset_of_direct_absorption_at_1_per_μm_eV": 2.05, "onset_above_band_gap_eV": 0.03, "onset_of_direct_absorption_at_10_per_μm_eV": 2.33, "direct_absorption_at_589_nm_per_μm": 3.5, "efficiency_of_an_ideal_solar_cell_0.5_μm_thick_by_direct_absorption_percent": 21.3}, "structure": {"cell": {"a": 6.705, "b": 7.013, "c": 6.453}, "sites": [["Fe", "2a", 0, 0, 0], ["In", "4l", 0, 0.5, 0.2381], ["Pu", "2d", 0, 0, 0.5], ["O", "4g", 0.2866, 0, 0], ["O", "4h", 0.3011, 0, 0.5], ["O", "8n", 0, 0.1826, 0.2618]], "relaxed_in": "r²SCAN+U (U = 2.5 eV on Fe)", "starting_structure": "a calculated one from the Alexandria database"}, "ground_state": {"method": "r²SCAN+U", "program": "dft", "energy_above_hull_meV_per_atom": 79, "magnetic_order": "antiferromagnetic"}, "notes_on_the_results": {"notes": ["Every transition is moved up by 0.95 eV, which makes the least direct gap 2.04 eV, as in HSE06. The band gap in HSE06 is 2.02 eV, and without phonons nothing is absorbed between the two.", "The transition across r²SCAN+U's least direct gap is weak: its Kane energy 2|p|²/m is 0.26 eV, as a mean over polarisations (0.00 along a, 0.00 along b and 0.78 along c). The first transition at that point whose mean Kane energy is 1 eV or more lies 3.02 eV higher.", "Some polarisation reaches 1 per μm at 2.04 eV, and at 2.29 eV all of them do, a spread of 0.25 eV. By axis, it is first reached at 2.26 eV along a, 2.27 eV along b and 2.04 eV along c.", "Up to 9 eV, the mean ε₂, smoothed by 0.1 eV, has 5 peaks, of which the lowest in energy and the most prominent are 4.3 at 3.6 eV, 5.1 at 4.2 eV, 5.4 at 5.8 eV and 4.1 at 6.8 eV.", "Light of 589 nm lies above the direct gap, so the index there is the real part of a complex one, which we haven't tested and which can change fast with the wavelength. The mean index doesn't rise from 656 nm to 486, where it is 2.73 and 2.73, so it has no Abbe number.", "The mean indices, the absorption, its onsets and the efficiency are from n and k averaged over the three principal polarisations, whose permittivities are the eigenvalues of the complex tensor. The electronic permittivity is the mean of those eigenvalues in the static limit, and so needn't be the mean index squared. At 589 nm the three polarisations have indices of 2.45, 2.79 and 3.64, and coefficients 4πk/λ of 0.02, 0.07 and 10 per μm. Where the polarisations differ much, a real film or powder can be far from their mean, depending on its grains' size and orientation.", "Sunlight (AM1.5G) offers 14.2 mA/cm² above the band gap of 2.02 eV, of which a film 500 nm thick on a mirror, with no reflection at its front, absorbs 13.5. With only the radiative loss of a perfect absorber with that gap, a film's efficiency would be 21.3%.", "The order of its spins splits polarisations that the given structure makes alike, so the spread of the onsets is unsure, and the birefringence may owe something to that order.", "The remaining notes are on the crystal's structure and ground state.", "The ground state's moments on plutonium are the spins alone, without the orbital moments that spin–orbit coupling brings. The real moments on plutonium, and their order, may be quite different, or they may vanish."]}, "run_times": {"this_property": ["HSE06 single point with band energies, 2 runs (24 atoms, 30 k-points, bands at 6 k-points, spin-polarised): 8.3 to 8.8 min each on 16 vCPUs (AMD EPYC).", "PBEsol+U single point, 2 runs (24 atoms, 12 k-points, spin-polarised): 16 to 18 s each on 4 vCPUs (AMD EPYC).", "PBEsol+U search for the lowest filling of the orbitals (24 atoms, 12 k-points, spin-polarised, light settings): 67 s on 4 vCPUs (AMD EPYC).", "r²SCAN+U single point with independent-particle optics, 2 runs (24 atoms, 128 k-points, spin-polarised): 26 s (1 k-point for the optics, 65 empty bands) and 10 min (102 empty bands, k·p interpolation between the k-points) on 16 vCPUs (AMD EPYC).", "Together these used 7.5 vCPU-hours."]}}